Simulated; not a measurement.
{"formula": "RhSnS", "space_group": "P2_1/c", "property": "point defect", "of": {"defect": "P on S's site"}, "method": {"name": "r²SCAN supercell at one k-point, searched from several starting structures in PBEsol, corrected for its size, and set against HSE06's band edges", "program": "VASP 6.6.1, with our DFT code for the band edges and the permittivity, and pydefect 0.10.1 for the correction", "known_error": "Twenty-four acceptors' levels were 0.26 eV from measured ones on average, and mostly too deep; formation energies were 0.5 eV off for Schottky and Frenkel pairs, nearly all in halides, and a like calculation of neutral oxygen vacancies was 0.8 eV off."}, "notes": ["Charges from +1 to −1 were calculated, in a supercell of 72 atoms whose images lie 11.7 Å apart. There, at one mean-value k-point, away from Γ, VASP relaxed eight defect structures with PBEsol, and then, with r²SCAN, the best at each charge that the defect held. A relaxation stops, often at its first step in the second functional, once it is predicted to gain under 4 meV more in the first or 8 meV in the second, and that gain is counted. One that runs out of steps may have up to 50 meV left. The size correction (after Kumagai and Oba) uses a static permittivity of 30 to 41 by axis.", "This method can miss carriers that trap themselves on low-spin Co in its oxides, so it may miss one on Rh here, and a shallow level may in truth be deep.", "Only the nearest neighbours are listed, so longer bonds may be left out."], "caution": "The crystal's structure or ground state is in some doubt; see the notes after the results.", "values": {"host_band_gap_eV": 0.55, "stable_charges": [0, -1], "transition_levels": [{"charges": "0/-1", "above_valence_band_eV": 0.01, "below_conduction_band_eV": 0.55, "kind": "shallow acceptor"}], "formation_energy_with_fermi_level_at_valence_band_top_eV": {"0": 1.64, "-1": 1.65}, "formation_energy_with_fermi_level_in_mid_gap_eV": 1.37, "growth_for_these_energies": {"favours_the_defect": "most", "chemical_potentials_from_elements_at_0_K_eV": {"P": -1.78, "S": -0.85}, "in_equilibrium_with": ["solid RhSn (structure by analogy)", "solid Rh₂Sn₃S₃ from Alexandria", "solid Rh₂P from the Materials Project"]}}, "structure": {"cell": {"a": 6.234, "b": 6.208, "c": 6.264, "beta": 111.93}, "sites": [["Rh", "4e", 0.2024, 0.0128, 0.1945], ["Sn", "4e", 0.3516, 0.6319, 0.1272], ["S", "4e", 0.1499, 0.1313, 0.8186]], "relaxed_in": "r²SCAN", "starting_structure": "a calculated one from the Alexandria database"}, "ground_state": {"method": "r²SCAN", "program": "our DFT code", "energy_above_hull_meV_per_atom": 0, "magnetic_order": "none"}, "notes_on_the_results": {"notes": ["Aligned by the mean electrostatic potential, HSE06's valence-band top lies 0.22 eV below r²SCAN's, and its conduction-band bottom 0.07 eV above r²SCAN's, whose gap is 0.26 eV with the supercell's settings. These values leave out spin–orbit coupling, which hardly changes the ground state's gap. Unless it is said below, a deep level stays put while those edges move, so its depth changes by that edge's shift.", "The level (0/−1) is shallow: no deeper state of its hole was found by a search that began in PBEsol, and a hydrogen-like model with a calculated band mass of 0.38 free-electron masses binds it by under 0.01 eV.", "At a charge of −1, it has 3 Rh at 2.36 Å and 1 Sn at 2.58 Å, where S had 3 Rh at 2.34 to 2.41 Å and 1 Sn at 2.61 Å.", "The remaining notes are on the crystal's structure and ground state.", "In r²SCAN, a gap as narrow as this crystal's is often half the real one, or less."]}, "run_times": {"this_property": ["Our DFT code, r²SCAN single point (12 atoms, 40 k-points): 14 s on 4 vCPUs (Intel Xeon Platinum 8175M).", "Our DFT code, HSE06 single point with band energies, 2 runs (12 atoms, 72 k-points): 3.5 min (bands at 5 k-points) and 3.7 min (bands at 7 k-points) on 16 vCPUs.", "Our DFT code, HSE06 single point (12 atoms, 72 k-points): 1.9 min on 16 vCPUs (AMD EPYC).", "Our DFT code, r²SCAN single point with band energies (12 atoms, 90 k-points, bands at 4 k-points): 6 s on 16 vCPUs (AMD EPYC).", "Our DFT code, r²SCAN DFPT Γ-point phonons, permittivity and Born charges with their ground state (12 atoms, 180 k-points, 8×8×8 k-mesh for the density and further k-points of its own for the field's response): 4.0 min on 16 vCPUs (AMD EPYC).", "pydefect, finite-size charge corrections, 8 runs: 2 to 3 s each on 4 vCPUs (AMD EPYC), summing to 19 s.", "Its runs, timed or not, include those on the perfect crystal, and any on an element, but not those behind its hull of competing phases."]}}